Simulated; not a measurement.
{"formula": "Ga4O3(BO3)2", "space_group": "C2/m", "property": "spin–orbit splittings at the band edges", "method": {"name": "r²SCAN with spin–orbit coupling", "program": "dft", "known_error": "In our tests on 11 semiconductors with no atom heavier than tellurium, r²SCAN's split-off energies were typically 5% under the measured ones (in Carrier and Wei, arXiv:cond-mat/0403409), while its gaps are usually too narrow, and its spin splittings have had only one test against measurement (Sakano et al., arXiv:1205.3005)."}, "notes": ["The bands, and so the gap, were made self-consistent with spin–orbit coupling, with no atom moved.", "The crystal has an inversion, which with time reversal keeps every level twofold, so no band's spins are split.", "Coordinates of k are in the reciprocal axes of the conventional cell.", "The remaining notes are on the crystal's structure and ground state.", "The gap in r²SCAN is typically 20 to 30% too narrow, by our tests."], "values": {"r²SCAN_gap_without_the_coupling_eV": 4.12, "r²SCAN_gap_with_the_coupling_eV": 4.12, "valence_top_at": "zone-boundary point k = (1, 0, −0.5)", "conduction_bottom_at": "Γ", "valence_spin_splitting_meV": 0, "valence_spin_splitting_coefficient_α_eV_Å": 0, "conduction_spin_splitting_meV": 0, "conduction_spin_splitting_coefficient_α_eV_Å": 0}, "measured": ["Measured: band gap 4.46 eV (powder, sol-gel synthesis)."], "structure": {"cell": {"a": 15.751, "b": 5.639, "c": 11.114, "beta": 133.93}, "sites": [["Ga", "4e", 0.25, 0.25, 0], ["Ga", "4f", 0.25, 0.25, 0.5], ["Ga", "4i", 0.0034, 0, 0.2655], ["Ga", "4i", 0.1314, 0, 0.1353], ["B", "4i", 0.2901, 0, 0.79], ["B", "4i", 0.4971, 0, 0.2983], ["O", "4i", 0.0038, 0, 0.9008], ["O", "4i", 0.1558, 0, 0.8711], ["O", "4i", 0.211, 0, 0.3665], ["O", "4i", 0.2737, 0, 0.6497], ["O", "4i", 0.3762, 0, 0.1646], ["O", "8j", 0.0629, 0.291, 0.3708], ["O", "8j", 0.2004, 0.2851, 0.1397]], "relaxed_in": "r²SCAN", "starting_structure": "a calculated one from the Alexandria database"}, "ground_state": {"method": "r²SCAN", "program": "dft", "energy_above_hull_meV_per_atom": 76, "magnetic_order": "none"}, "notes_on_the_results": {"notes": ["Without the coupling, neither edge is a threefold level that lies clear of the other bands, so no split-off energy is given.", "The remaining notes are on the crystal's structure and ground state.", "Another structure of this formula, one from the Materials Project in space group Cm, lies 45 meV per atom below the crystal."]}, "run_times": {"this_property": ["r²SCAN+SOC single point with band energies (30 atoms, 24 k-points, with a search for the band edges over many further k-points): 23 s on 16 vCPUs (AMD EPYC)."]}}